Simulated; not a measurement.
{"formula": "MgRhBi2", "space_group": "P-3m1", "property": "electric field gradients and quadrupole couplings", "method": {"name": "r²SCAN", "program": "dft", "known_error": "In our tests on 74 crystals, 83 quadrupole couplings of various elements lay typically 10% from the measured ones, and within 25% four times in five, though small ones can be far off."}, "notes": ["The gradients are for atoms at rest. Vzz is the tensor's principal value of largest size. A coupling is the size of eQVzz/h, for the isotope's tabulated quadrupole moment Q (Stone, IAEA, INDC(NDS)-0833, 2021, and for Bi arXiv:2503.19488). The gradients are calculated with harder PAW data than usual, which can change the gradients at elements other than Bi by about a tenth.", "Spin–orbit coupling is left out, which can move the gradients at and beside Bi. In our tests it moved some heavy elements' by next to nothing, and Bi's in Bi₂Se₃ by over half."], "caution": "Some of these results are doubtful; see the notes after them.", "structure": {"cell": {"a": 4.469, "c": 5.54}, "sites": [["Mg", "1a", 0, 0, 0], ["Rh", "1b", 0, 0, 0.5], ["Bi", "2d", "1/3", "2/3", 0.2962]], "relaxed_in": "r²SCAN", "starting_structure": "a calculated one from the Alexandria database"}, "values": {"sites": {"Mg": {"Vzz_1e21_V_per_m2": -2.37, "asymmetry": 0.0, "isotope": "25Mg", "quadrupole_coupling_size_MHz": 11.4, "highest_NQR_line_MHz": 3.42}, "Rh": {"Vzz_1e21_V_per_m2": 1.4, "asymmetry": 0.0}, "Bi": {"Vzz_1e21_V_per_m2": 11.0, "asymmetry": 0.0, "Vzz_axis": "along c", "isotope": "209Bi", "quadrupole_coupling_size_MHz": 112, "highest_NQR_line_MHz": 18.7}}}, "ground_state": {"method": "r²SCAN", "program": "dft", "energy_above_hull_meV_per_atom": 11, "magnetic_order": "none"}, "notes_on_the_results": {"notes": ["By Löwdin's projections, Bi's p orbital along the axis of Vzz holds 1.18 electrons, and the two across it 1.20 each on average. These counts move charge from anions to cations, so they compare only between sites with like neighbours, and to about 0.03 electron. In our tests an imbalance of under 0.2 electron followed the gradient poorly.", "At Mg and Rh, a coarser mesh of k-points may change the gradient by up to a quarter, or by 0.04 × 10²¹ V/m² where it is small."]}, "run_times": {"this_property": ["r²SCAN single point with electric field gradients (4 atoms, 12,348 k-points, 800 eV cutoff): 45 s on 16 vCPUs (AMD EPYC).", "r²SCAN single point with electric field gradients (4 atoms, 3,888 k-points, 800 eV cutoff): 45 s on 4 vCPUs (AMD EPYC).", "r²SCAN single point (4 atoms, 2,304 k-points): 21 s on 4 vCPUs (AMD EPYC).", "Together these used 16 vCPU-minutes."]}}